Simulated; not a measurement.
{"formula": "CaSbO2I", "space_group": "Cmcm", "property": "orbital make-up of the electronic states", "method": {"name": "r²SCAN, with Löwdin's projections of the states", "program": "our DFT code", "known_error": "In our tests on 61 crystals, our DFT code and VASP agreed within 0.05 eV on a centre and 1 point on a share nine times in ten, but another choice of orbitals often changes a share by 10 to 60% of itself, and typically moves a centre by 0.1 eV, or by 0.3 for an early metal's d and 0.7 for a metal's p."}, "notes": ["Our DFT code projects the states on free atoms' orbitals, made orthogonal by Löwdin's method, and our own script averages over energy, so counts and shares are approximate.", "A shell's centre is the mean energy of the middle 80% of its filled states, over all its element's atoms, and its marks are the means around their 10% and 90% points. Its count includes its share of the bonds, so a formally empty shell has one too.", "What a shell has below the lowest energy that is counted, as in the 2s bands of N, O and F, is left out, so its count can be short.", "Energies are from the valence-band top, and states are counted down to −12 eV, or −17 for Sb 5s. A shell may have gaps between its marks, so its centre is a mean and needn't be a level. Weight in a distant band can pull a mark far out, and the centre too.", "The shares of the highest filled and the lowest empty state are means over any states that are degenerate with them. Those within 0.3 eV can differ, since a flatter band nearby can outweigh that state.", "The rest of the states lies in shells that aren't named, such as most elements' outer s, or in no orbital, as between the atoms. Most metals' empty p shells aren't projected on, so their neighbours' counts and shares take in part of that weight.", "The empty d shell of Ca is projected on for the shares, and not for the counts.", "The d shell of Ca is wide enough to take in part of the neighbours' states, so its weight in the filled states can be too high.", "These states are calculated without spin–orbit coupling, which would split I 5p and Sb 5p.", "The remaining notes are on the crystal's structure and ground state.", "The gap in r²SCAN is typically 20 to 30% too narrow, by our tests."], "structure": {"cell": {"a": 5.665, "b": 13.254, "c": 5.489}, "sites": [["Ca", "4c", 0, 0.0901, 0.25], ["Sb", "4c", 0, 0.4282, 0.25], ["O", "8e", 0.271, 0, 0], ["I", "4c", 0, 0.759, 0.25]], "relaxed_in": "r²SCAN", "starting_structure": "a calculated one, made by putting other elements into a structure from the Materials Project or the Crystallography Open Database and relaxing it with the learned potential PET-OMat"}, "values": {"filled_shells": {"Sb 5s": {"electrons_per_atom": 1.6, "centre_eV": -6.53, "lower_mark_eV": -9.6, "upper_mark_eV": -0.6}, "Sb 5p": {"electrons_per_atom": 1.6, "centre_eV": -3.99, "lower_mark_eV": -5.7, "upper_mark_eV": -0.8}, "O 2p": {"electrons_per_atom": 5.1, "centre_eV": -3.53, "lower_mark_eV": -6.4, "upper_mark_eV": -1.8}, "I 5p": {"electrons_per_atom": 5.6, "centre_eV": -1.8, "lower_mark_eV": -3.4, "upper_mark_eV": -0.6}}, "shares_within_0.3_eV_of_the_valence_band_top_percent": {"O 2p": 32, "I 5p": 30, "Sb 5s": 21, "Sb 5p": 12, "Ca 3d": 1, "the rest": 3}, "shares_within_0.3_eV_of_the_conduction_band_bottom_percent": {"Sb 5p": 50, "Ca 3d": 11, "O 2p": 5, "I 5p": 3, "Sb 5s": 2, "the rest": 29}, "shares_of_the_highest_filled_state_percent": {"O 2p": 35, "I 5p": 27, "Sb 5s": 23, "Sb 5p": 11, "Ca 3d": 1, "the rest": 2}, "shares_of_the_lowest_empty_state_percent": {"Sb 5p": 64, "I 5p": 4, "Ca 3d": 3, "O 2p": 2, "the rest": 26}}, "ground_state": {"method": "r²SCAN", "program": "our DFT code", "energy_above_hull_meV_per_atom": 0, "magnetic_order": "none"}, "run_times": {"this_property": ["Our DFT code, r²SCAN single point with density of states, 2 runs (10 atoms, 5×5×5 k-mesh, 1,210-point k-mesh for the density of states): 11 to 25 s each on 16 vCPUs.", "Of these, the runs added for the analysis of the shells (methods run: r²SCAN) used 2.9 vCPU-minutes.", "Of these, the runs added for the analysis of the band edges (methods run: r²SCAN) used 6.7 vCPU-minutes.", "A calculation may also rest on runs that weren't added for it."]}}